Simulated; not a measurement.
{"formula": "K3LiU2S6", "space_group": "C2/m", "property": "relaxed structure and formation energy", "method": {"name": "r²SCAN+rVV10", "program": "dft", "known_error": "On compounds of Pa to Cm in our tests, with or without rVV10, it missed over 50 measured formation enthalpies by 0.07 to 0.08 eV per atom and 147 volumes by 2.2% on average. Its competing phases and elements may have used any of our builds. Put on one zero, their energies agreed within 0.13 meV per atom in nine of ten, but about one magnetic run in fifty ended in another state."}, "notes": ["A learned potential took the relaxation's first steps, and DFT finished it. No distortion of lower symmetry was looked for, except any that an order of spins or orbitals brings, so the crystal may be unstable against one.", "The values with spin–orbit coupling rest on a further run, with no atom moved and the spins started along c. All the others leave it out. With Pa to Cm we haven't tested the coupling's effect on the formation energy against measurement, and it can differ much between functionals and between programs.", "The hull is built from a list of measured and predicted phases of these elements, in the same method. Most of those were relaxed by a learned potential and then loosely by DFT, which in a few left the potential's cell as it was.", "In our tests the cohesive energies of Th to Cm missed by up to 1 eV per atom.", "A label such as K1 counts that element's sites, in the structure's order.", "The formation energy is relative to bcc K, bcc Li, α-U and orthorhombic S₈.", "Our list of phases has no other structure of this formula, so none was compared.", "A partly filled 5f shell has several states in r²SCAN, and a calculation can end in one that is up to 0.1 eV per atom above the lowest, with another gap and another ranking of the magnetic orders.", "The moments on uranium are the spins alone, without the orbital moment, which opposes the spin and is usually as large or larger. The real moments on uranium, and their order, may be quite different, or they may vanish.", "Uranium has no stable isotope, so this crystal is radioactive.", "Its two gaps alone don't show whether spin–orbit coupling has inverted the bands.", "r²SCAN+rVV10 can give a metal moments that are too large, or that the real one lacks, and can choose the wrong order."], "caution": "Some of these results are doubtful; see the notes after them.", "values": {"formation_energy_eV_per_atom": -1.728, "energy_above_hull_meV_per_atom": 1, "cohesive_energy_eV_per_atom": 4.63, "band_gap_eV": 0.0, "states_at_fermi_level_per_eV_per_atom": 0.18, "unenhanced_sommerfeld_coefficient_mJ_per_K2_per_mol_of_atoms": 0.41, "density_g_per_cm3": 4.3, "volume_Å3_per_atom": 25.48, "magnetic_order": "ferromagnetic", "kind_of_order_is_decided_in_this_method": false, "net_moment_μB_per_formula_unit": 4.0, "formation_energy_with_spin_orbit_eV_per_atom": -1.733, "band_gap_with_spin_orbit_eV": 0.12, "dimensions_of_bonding": 3, "is_polar": false, "nearest_neighbours_Å": {"U–S": 2.71, "Li–S": 2.82, "K–S": 3.11}, "neighbours": {"K1": "6 S (2 at 3.11 and 4 at 3.21 Å) [KS₆ octahedron, angles 78 to 102°]", "K2": "6 S (2 at 3.14, 2 at 3.16 and 2 at 3.20 Å) [KS₆ octahedron, angles 77 to 105°]", "Li": "6 S (2 at 2.82 and 4 at 2.85 Å) [LiS₆ octahedron, angles 84 to 96°]", "U": "6 S at 2.71 Å [US₆ octahedron, angles 83 to 94°]", "S1": "2 U at 2.71 Å, 1 Li at 2.82 Å and 3 K (1 at 3.11 and 2 at 3.16 Å)", "S2": "2 U at 2.71 Å, 1 Li at 2.85 Å and 3 K (1 at 3.14, 1 at 3.20 and 1 at 3.21 Å)"}, "shortest_distances_of_other_pairs_Å": {"K–K": 3.85}, "lowest_mixture_of_other_formulas": [{"formula": "K2US3", "space_group": "C2/m", "share_of_atoms": 0.5, "formation_energy_eV_per_atom": -1.746, "structure_is_by_analogy": true}, {"formula": "KLiUS3", "space_group": "Cmcm", "share_of_atoms": 0.5, "formation_energy_eV_per_atom": -1.711, "structure_is_from": "OQMD"}], "energy_above_that_mixture_meV_per_atom": 1}, "structure": {"cell": {"a": 6.991, "b": 12.11, "c": 7.584, "beta": 107.71}, "sites": [["K", "2a", 0, 0, 0], ["K", "4g", 0, 0.341, 0], ["Li", "2d", 0, 0.5, 0.5], ["U", "4h", 0, 0.1672, 0.5], ["S", "4i", 0.2205, 0, 0.7002], ["S", "8j", 0.2423, 0.3255, 0.7045]], "relaxed_in": "r²SCAN+rVV10", "before_relaxation": {"source": "a calculated one from the Alexandria database", "space_group": "C2/m", "cell": {"a": 7.017, "b": 12.16, "c": 7.675, "beta": 107.64}, "sites": [["K", "2a", 0, 0, 0], ["K", "4g", 0, 0.3397, 0], ["Li", "2d", 0, 0.5, 0.5], ["U", "4h", 0, 0.1671, 0.5], ["S", "4i", 0.219, 0, 0.6975], ["S", "8j", 0.2409, 0.3257, 0.7001]]}}, "notes_on_the_results": {"notes": ["The states at the Fermi level are averaged over about 0.1 eV. Its bands overlap so little that this average may be what gives it most of them, so they and the Sommerfeld coefficient are only rough.", "Through its 6 S, Li shares edges with 6 U. Through its 6 S, U shares edges with 3 Li and 3 U. That count leaves out K.", "The magnetic order is undecided, since the lowest states are too close to rank with confidence.", "Any gap is under 0.05 eV, as the valence and conduction bands touch or nearly do. r²SCAN puts the filled 5f levels of uranium too high and the empty ones too low, which can close a gap, and then makes its magnetic order unreliable.", "Its bands, in r²SCAN+rVV10, touch or overlap only slightly, and that functional can close a real gap."]}, "run_times": {"relaxation_and_ground_state": ["The learned potential PET-OMat, first guess at the structure, which DFT may not use (12 atoms): 11 s on 4 vCPUs (AMD EPYC).", "r²SCAN+rVV10 single point (12 atoms, 40 k-points, spin-polarised): 39 s on 4 vCPUs (Intel Xeon).", "r²SCAN+rVV10 single point, 17 runs (light settings): from 8 s (12 atoms, 160 k-points) to 78 s (24 atoms, 90 k-points, spin-polarised) on 16 vCPUs, summing to 7.2 min.", "r²SCAN+rVV10 relaxation, 6 runs (spin-polarised): from 1.7 min (12 atoms, 294 k-points, 2 steps) to 36 min (48 atoms, 96 k-points, 2 steps) on 16 vCPUs, summing to 60 min.", "r²SCAN+rVV10 single point with band energies, 4 runs (12 atoms, 384 k-points, spin-polarised): from 23 s (bands at 20 k-points) to 78 s (bands at 18 k-points) on 16 vCPUs, summing to 2.7 min.", "r²SCAN+rVV10 single point with density of states (12 atoms, 80 k-points, 640-point k-mesh for the density of states, spin-polarised): 46 s on 16 vCPUs (AMD EPYC).", "r²SCAN+rVV10+SOC single point with density of states (12 atoms, 80 k-points, 640-point k-mesh for the density of states): 5.8 min on 16 vCPUs (Intel Xeon).", "r²SCAN+rVV10+SOC single point with band energies, 2 runs (12 atoms, 80 k-points): 40 s (bands at 14 k-points) and 56 s (with a search for the band edges over many further k-points) on 16 vCPUs (Intel Xeon).", "Together these used 21 vCPU-hours."]}}